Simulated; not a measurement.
{"film": "amorphous InGaZnO₄ of low density (5.24 g/cm³)", "defect": "two H in an oxygen vacancy", "method": "Plane-wave PAW DFT in our DFT code, at the one k-point (¼, ¼, ¼) and at the film's own fixed lattice. r²SCAN found the structures, with the middle of a smooth cutoff at 330 eV in the searches and then at 540 eV. HSE06, DD-PBE0 and HISS are single points at those structures, at 510 eV. DD-PBE0 has 1/ε∞ = 0.307 of exact exchange, by the film's calculated ε∞, and HISS is a double range-separated hybrid. An even number of electrons was relaxed without spin, and then tested for a lower magnetic state in r²SCAN, but in the hybrids only at saddles with a narrow gap. \"HSE06, relaxed\" is no single point, but has each structure converged again in HSE06. At each charge DFT relaxed starting structures about the site, and for a full shell that stayed there a learned potential proposed more. The lowest form at the site was taken, which needn't be the lowest in the cell. Where hops were searched, it then settled, step by step, into any lower minimum that it reaches with its electrons kept, either over less than 0.2 eV or, if that minimum is no hop away, by a way no higher than its lowest hop. Values are for the settled form unless they say otherwise. At charge 0 only forms with both H on metals were searched, and others may lie lower. At +2, which was searched less widely, the pair is H₂, or one H on metal with a hydroxyl near it. A formation energy has the Fermi level at the conduction edge, counts O from ½O₂ and H from ½H₂ at rest, and has Kumagai and Oba's correction for a charge's images. A level (q/q′) is the Fermi level at which those charges tie. Levels are counted from the same method's conduction edge in the perfect cell, with its atoms at rest, so a negative one is in the gap and a positive one in the band. A hop moves an O or H by over 1.5 Å to another site, or changes what an H is bonded to. It keeps any trapped electrons at every minimum and saddle on its way, and in r²SCAN has a barrier back of at least 0.15 eV. Its barrier is r²SCAN's highest saddle over the start, with no zero-point energy or correction for images. Where it has several, those within 0.1 eV of that one were tested too, and some lower ones, as where its prefactor is large. Its rate adds the waiting time over any of them that lengthens the wait by a quarter or more in some method. An untested one may still be the slowest. A rate is along that one way, and counts no time in any minimum but the start. A hop's end may fall further. A single hop may be undone, so these aren't the activation energies of diffusion. Rates are from harmonic transition-state theory with quantum modes and no thermal expansion, times Skodje and Truhlar's tunnelling factor for a parabolic barrier. A prefactor is one saddle's rate divided by exp(−barrier/kT), so it includes the zero-point energy, which the barrier leaves out. Every method's rate has r²SCAN's prefactor, in which any other mode within 15 cm⁻¹ of zero counts as 15. A site that has no such form, as one that traps nothing, has no value. A hop is a site's lowest of its sort in r²SCAN, even where the defect would sooner ionise. A site has no value where none of that sort was converged, and may have none where its search suggests a lower one, so those that have one needn't be typical. Nor has it one in a method in which the hop is shallow, with a filled level at its start or a counted saddle over the conduction edge or within 0.3 eV of it. Two sites of a cell that give the same values, as where they lead to one form, count once. Each quantity is over the sites that have it in all the methods shown, and a method that lacks over a fifth of its sites isn't shown. Sites are grouped by the metals about the vacant site, the hydroxyl's O or the hydride, and for a level about the O that was taken out.", "film's_making": "The film is modelled by 8 cubic, periodic and stoichiometric cells of 168 atoms, with no surface and no hydrogen of their own. A learned potential cooled each from a melt, at 10 K/ps from 1,900 to 700 K, in a swollen box that it then released, which left it less dense, with wider voids. r²SCAN relaxed the cells to zero pressure, though a cube keeps a shear stress of about 1 GPa, and aged them: it put a vacancy (neutral, and +2) or a proton at each O, or a hydride beside each metal atom, relaxed, undid that and relaxed again, and kept any form that was over 0.04 eV lower with no O–O or metal–metal bond. A wider search can still find lower ones. A sputtered or ALD film isn't made so, and its structure may differ.", "known_errors": {"levels": "At 34 sites r²SCAN's search was repeated with twice the effort and another seed. Of their 60 forms, 49 kept their energy within 0.05 eV. Seven came out lower, by up to 0.4 eV (about 30% of r²SCAN's gap), and four higher, by up to 0.75. Forms in five compositions were relaxed again in cells eight times as large, in r²SCAN at the lower cutoff and with no new search. Some bare vacancies then gave their electrons to the band, and fell by 0.4 to 1.5 eV (30% of r²SCAN's gap or more), so the small cell can hold forms that a film wouldn't. They were all three neutral ones whose filled level lay within 0.3 eV of the conduction edge, three of 13 from there to 0.7, and seven of nine at +1 within 0.6, but none of 13 deeper forms. With electrons kept at the defect, 39 levels moved by 0.05 eV (root mean square; 4% of that gap), and 81 formation energies by 0.06, but 20 others, in which more than five atoms move over 0.5 Å, by 0.18 (15%). At the same structures, 16 r²SCAN levels differed in VASP by 0.04 eV, and 40 formation energies by 0.07 (root mean squares; 3 and 5% of the gap). From each method's conduction edge, 29 levels lay on average 0.57 eV higher in r²SCAN than in the RPA with G₀W₀'s edge, and 0.40 higher in HSE06 (19 and 14% of G₀W₀'s gap). DD-PBE0's and HISS's differed from the RPA's by 2 and 5% of it (root mean squares), though their gaps are 17% wider.", "hops": "At 34 sites r²SCAN's search was repeated with twice the effort and another seed. Of their 50 lowest barriers, 37 stayed within 0.05 eV. The rest moved by a median of 24%, and three several-fold, mostly as the defect began in another form. At the full cutoff and with opposite finite differences, 12 hops' r²SCAN prefactors moved by 0.08 of a decade (root mean square; 20%), but the harmonic approximation itself wasn't tested. Converged again in cells eight times as large, in r²SCAN at the lower cutoff, 61 barriers moved by 0.10 eV (root mean square; 12% of their mean), and most where the defect rearranges the film widely. Nine more had saddles whose filled level lay over r²SCAN's conduction edge or within 0.3 eV of it, and at least four of those ionised. Even with their electrons kept at the defect, the nine fell by 25% on average (17% in HSE06 at those structures), and two by over 75%. At the same structures, 31 r²SCAN barriers differed in VASP by 0.05 eV (root mean square; 6%). Against the RPA at the same structures, 36 barriers of defects with H were on average 12% lower in r²SCAN, and 7 to 8% in HSE06 and DD-PBE0, while HISS's scattered by 12%. For 24 of bare vacancies, the root mean square difference was 5% in HSE06 and DD-PBE0, 10% in r²SCAN and 14% in HISS."}, "lab_check": {"levels": "We found no measured thermodynamic level or formation energy of this defect in an amorphous film, so those and their trends with composition are unchecked. HSE06's gap of amorphous InGaZnO₄ is 21% under measured ones, and DD-PBE0's and HISS's are 8 to 9% over.", "hops": "We found no measured barrier or rate that is known to be this defect's, so these values are unchecked. Models of films' anneals and transistors' drift that were built on like calculations have missed their tests against measurements."}, "density_g/cm³": 5.24, "sites": "8 in 8 cells, each chosen at random, apart from its cell's others", "mean_gap_eV": {"r²SCAN": 1.39, "HSE06": 2.52, "DD-PBE0": 3.78, "HISS": 3.4, "HSE06, relaxed": 2.58}, "sites_that_trap_no_further_electrons_in_r²SCAN,_which_alone_searched_them": 0, "other_sites_by_their_stable_charge_at_the_conduction_edge,_before_any_hop": {"r²SCAN": {"+2": 8}, "HSE06": {"+2": 7, "+1": 1}, "DD-PBE0": {"0": 6, "+1": 1, "+2": 1}, "HISS": {"+2": 4, "0": 3, "+1": 1}, "HSE06, relaxed": {"+2": 7, "+1": 1}}, "the level (+2/0) from the conduction edge, in eV": {"sites": 8, "mean": {"r²SCAN": 0.53, "HSE06": 0.35, "DD-PBE0": -0.17, "HISS": 0.01, "HSE06, relaxed": 0.31}, "standard_deviation": {"r²SCAN": 0.1, "HSE06": 0.09, "DD-PBE0": 0.1, "HISS": 0.13, "HSE06, relaxed": 0.09}, "least": {"r²SCAN": 0.41, "HSE06": 0.25, "DD-PBE0": -0.29, "HISS": -0.17, "HSE06, relaxed": 0.22}, "most": {"r²SCAN": 0.75, "HSE06": 0.55, "DD-PBE0": 0.03, "HISS": 0.2, "HSE06, relaxed": 0.51}}, "the level (+2/0) from the conduction edge once each charge has made the most downhill of its lowest few hops, if any, in eV": {"sites": 8, "mean": {"r²SCAN": 0.4, "HSE06": 0.2, "DD-PBE0": -0.3, "HISS": -0.11, "HSE06, relaxed": 0.17}, "standard_deviation": {"r²SCAN": 0.26, "HSE06": 0.28, "DD-PBE0": 0.28, "HISS": 0.28, "HSE06, relaxed": 0.27}, "least": {"r²SCAN": -0.08, "HSE06": -0.32, "DD-PBE0": -0.81, "HISS": -0.58, "HSE06, relaxed": -0.35}, "most": {"r²SCAN": 0.71, "HSE06": 0.51, "DD-PBE0": -0.02, "HISS": 0.15, "HSE06, relaxed": 0.46}}, "the formation energy at charge +2, in eV": {"sites": 8, "mean": {"r²SCAN": 2.78, "HSE06": 3.1, "DD-PBE0": 4.18, "HISS": 4.04, "HSE06, relaxed": 3.17}, "standard_deviation": {"r²SCAN": 0.25, "HSE06": 0.25, "DD-PBE0": 0.29, "HISS": 0.35, "HSE06, relaxed": 0.24}, "least": {"r²SCAN": 2.43, "HSE06": 2.74, "DD-PBE0": 3.77, "HISS": 3.57, "HSE06, relaxed": 2.82}, "most": {"r²SCAN": 3.09, "HSE06": 3.37, "DD-PBE0": 4.49, "HISS": 4.41, "HSE06, relaxed": 3.43}}, "the formation energy at charge 0, in eV": {"sites": 8, "mean": {"r²SCAN": 3.84, "HSE06": 3.79, "DD-PBE0": 3.85, "HISS": 4.06, "HSE06, relaxed": 3.79}, "standard_deviation": {"r²SCAN": 0.27, "HSE06": 0.3, "DD-PBE0": 0.32, "HISS": 0.36, "HSE06, relaxed": 0.3}, "least": {"r²SCAN": 3.5, "HSE06": 3.45, "DD-PBE0": 3.51, "HISS": 3.7, "HSE06, relaxed": 3.46}, "most": {"r²SCAN": 4.32, "HSE06": 4.34, "DD-PBE0": 4.44, "HISS": 4.75, "HSE06, relaxed": 4.34}}, "the energy of filling the same site's vacancy from H₂, from charge 0 to 0, for each H and with electrons at the conduction edge, in eV": {"sites": 8, "mean": {"r²SCAN": 0.03, "HSE06": 0.06, "DD-PBE0": 0.03, "HISS": -0.04, "HSE06, relaxed": 0.07}, "standard_deviation": {"r²SCAN": 0.16, "HSE06": 0.2, "DD-PBE0": 0.22, "HISS": 0.26, "HSE06, relaxed": 0.2}, "least": {"r²SCAN": -0.2, "HSE06": -0.3, "DD-PBE0": -0.41, "HISS": -0.58, "HSE06, relaxed": -0.3}, "most": {"r²SCAN": 0.2, "HSE06": 0.28, "DD-PBE0": 0.26, "HISS": 0.23, "HSE06, relaxed": 0.28}}, "the energy of filling the same site's vacancy from H₂, from charge +2 to 0, for each H and with electrons at the conduction edge, in eV": {"sites": 8, "mean": {"r²SCAN": -0.02, "HSE06": -0.17, "DD-PBE0": -0.71, "HISS": -0.55, "HSE06, relaxed": -0.21}, "standard_deviation": {"r²SCAN": 0.26, "HSE06": 0.27, "DD-PBE0": 0.28, "HISS": 0.3, "HSE06, relaxed": 0.27}, "least": {"r²SCAN": -0.36, "HSE06": -0.56, "DD-PBE0": -1.08, "HISS": -0.91, "HSE06, relaxed": -0.59}, "most": {"r²SCAN": 0.38, "HSE06": 0.3, "DD-PBE0": -0.18, "HISS": 0.07, "HSE06, relaxed": 0.26}}, "the barrier of the lowest hop found at charge 0 (H moves among the metals), in eV": {"sites": 7, "mean": {"r²SCAN": 0.77, "HSE06": 0.77, "DD-PBE0": 0.79, "HISS": 0.85, "HSE06, relaxed": 0.77}, "standard_deviation": {"r²SCAN": 0.36, "HSE06": 0.37, "DD-PBE0": 0.4, "HISS": 0.44, "HSE06, relaxed": 0.36}, "least": {"r²SCAN": 0.33, "HSE06": 0.34, "DD-PBE0": 0.28, "HISS": 0.23, "HSE06, relaxed": 0.34}, "most": {"r²SCAN": 1.46, "HSE06": 1.45, "DD-PBE0": 1.52, "HISS": 1.66, "HSE06, relaxed": 1.45}}, "log10 of the rate per second of the lowest hop found at charge 0 (H moves among the metals), at 100 °C": {"sites": 7, "mean": {"r²SCAN": 2.6, "HSE06": 2.7, "DD-PBE0": 2.4, "HISS": 1.5, "HSE06, relaxed": 2.7}, "standard_deviation": {"r²SCAN": 4.5, "HSE06": 4.6, "DD-PBE0": 5.0, "HISS": 5.6, "HSE06, relaxed": 4.6}}, "log10 of the rate per second of the lowest hop found at charge 0 (H moves among the metals), at 250 °C": {"sites": 7, "mean": {"r²SCAN": 5.6, "HSE06": 5.6, "DD-PBE0": 5.4, "HISS": 4.8, "HSE06, relaxed": 5.6}, "standard_deviation": {"r²SCAN": 3.2, "HSE06": 3.3, "DD-PBE0": 3.5, "HISS": 3.9, "HSE06, relaxed": 3.2}}, "log10 of the rate per second of the lowest hop found at charge 0 (H moves among the metals), at 400 °C": {"sites": 7, "mean": {"r²SCAN": 7.2, "HSE06": 7.2, "DD-PBE0": 7.1, "HISS": 6.6, "HSE06, relaxed": 7.2}, "standard_deviation": {"r²SCAN": 2.4, "HSE06": 2.5, "DD-PBE0": 2.7, "HISS": 3.0, "HSE06, relaxed": 2.4}}, "the barrier of the lowest hop found at charge 0 (from two H on metals to H₂), in eV": {"sites": 8, "mean": {"r²SCAN": 1.33, "HSE06": 1.4, "DD-PBE0": 1.47, "HISS": 1.58, "HSE06, relaxed": 1.4}, "standard_deviation": {"r²SCAN": 0.31, "HSE06": 0.3, "DD-PBE0": 0.3, "HISS": 0.32, "HSE06, relaxed": 0.3}, "least": {"r²SCAN": 0.93, "HSE06": 0.99, "DD-PBE0": 1.01, "HISS": 1.01, "HSE06, relaxed": 0.98}, "most": {"r²SCAN": 1.73, "HSE06": 1.82, "DD-PBE0": 1.9, "HISS": 2.03, "HSE06, relaxed": 1.81}}, "log10 of the rate per second of the lowest hop found at charge 0 (from two H on metals to H₂), at 100 °C": {"sites": 8, "mean": {"r²SCAN": -3.9, "HSE06": -4.9, "DD-PBE0": -5.9, "HISS": -7.3, "HSE06, relaxed": -4.9}, "standard_deviation": {"r²SCAN": 3.7, "HSE06": 3.5, "DD-PBE0": 3.5, "HISS": 3.8, "HSE06, relaxed": 3.5}}, "log10 of the rate per second of the lowest hop found at charge 0 (from two H on metals to H₂), at 250 °C": {"sites": 8, "mean": {"r²SCAN": 0.9, "HSE06": 0.2, "DD-PBE0": -0.5, "HISS": -1.5, "HSE06, relaxed": 0.2}, "standard_deviation": {"r²SCAN": 2.5, "HSE06": 2.4, "DD-PBE0": 2.4, "HISS": 2.6, "HSE06, relaxed": 2.4}}, "log10 of the rate per second of the lowest hop found at charge 0 (from two H on metals to H₂), at 400 °C": {"sites": 8, "mean": {"r²SCAN": 3.7, "HSE06": 3.1, "DD-PBE0": 2.6, "HISS": 1.8, "HSE06, relaxed": 3.1}, "standard_deviation": {"r²SCAN": 1.8, "HSE06": 1.8, "DD-PBE0": 1.8, "HISS": 1.9, "HSE06, relaxed": 1.7}}, "the barrier of the lowest hop found at charge 0 (from two H on metals to one H on metal and a hydroxyl), in eV": {"sites": 6, "mean": {"r²SCAN": 1.64, "HSE06": 1.7, "DD-PBE0": 1.77, "HISS": 1.91, "HSE06, relaxed": 1.68}, "standard_deviation": {"r²SCAN": 0.32, "HSE06": 0.34, "DD-PBE0": 0.36, "HISS": 0.4, "HSE06, relaxed": 0.35}, "least": {"r²SCAN": 1.19, "HSE06": 1.2, "DD-PBE0": 1.27, "HISS": 1.35, "HSE06, relaxed": 1.18}, "most": {"r²SCAN": 2.14, "HSE06": 2.22, "DD-PBE0": 2.32, "HISS": 2.51, "HSE06, relaxed": 2.21}}, "log10 of the rate per second of the lowest hop found at charge 0 (from two H on metals to one H on metal and a hydroxyl), at 100 °C": {"sites": 5, "mean": {"r²SCAN": -6.8, "HSE06": -7.5, "DD-PBE0": -8.5, "HISS": -10.3, "HSE06, relaxed": -7.3}, "standard_deviation": {"r²SCAN": 4.6, "HSE06": 4.7, "DD-PBE0": 4.9, "HISS": 5.4, "HSE06, relaxed": 4.8}}, "log10 of the rate per second of the lowest hop found at charge 0 (from two H on metals to one H on metal and a hydroxyl), at 250 °C": {"sites": 5, "mean": {"r²SCAN": -1.1, "HSE06": -1.5, "DD-PBE0": -2.3, "HISS": -3.5, "HSE06, relaxed": -1.4}, "standard_deviation": {"r²SCAN": 3.4, "HSE06": 3.5, "DD-PBE0": 3.6, "HISS": 4.0, "HSE06, relaxed": 3.6}}, "log10 of the rate per second of the lowest hop found at charge 0 (from two H on metals to one H on metal and a hydroxyl), at 400 °C": {"sites": 5, "mean": {"r²SCAN": 2.2, "HSE06": 1.9, "DD-PBE0": 1.3, "HISS": 0.3, "HSE06, relaxed": 2.0}, "standard_deviation": {"r²SCAN": 2.7, "HSE06": 2.8, "DD-PBE0": 2.9, "HISS": 3.2, "HSE06, relaxed": 2.9}}}